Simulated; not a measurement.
{"formula": "Hg4CdF10", "space_group": "I4/m", "property": "effective masses", "method": {"name": "r²SCAN without spin–orbit coupling or phonons, as the bare bands' conductivity masses, averaged over each edge's carriers at 300 K", "program": "The DFT code and BoltzTraP2 26.3.1", "known_error": "We have no test on bands as narrow as its holes', whose masses depend strongly on the functional, and whose real carriers often hop as small polarons, while in our tests the electrons' masses of 12 semiconductors were 8% off HSE06's."}, "notes": ["A carrier's mass is the harmonic mean over directions.", "The distance to the next band is the least at one k-point, among the states within 0.1 eV of the edge.", "Spin–orbit coupling on its heavy atoms can change the masses markedly.", "The remaining notes are on the crystal's structure and ground state.", "The gap of a halide in r²SCAN is typically 25 to 35% too narrow, by our tests.", "With spin–orbit coupling a gap in r²SCAN is usually too narrow, so it needn't be nearer the real one than the gap without."], "structure": {"cell": {"a": 8.721, "c": 5.517}, "sites": [["Hg", "8h", 0.2011, 0.3996, 0], ["Cd", "2a", 0, 0, 0], ["F", "4d", 0, 0.5, 0.25], ["F", "16i", 0.0986, 0.1962, 0.2455]], "relaxed_in": "r²SCAN", "starting_structure": "a calculated one from the Alexandria database"}, "values": {"electron_mass_mₑ": 0.35, "electron_density_of_states_mass_mₑ": 0.34, "effective_density_of_conduction_states_at_300_K_per_cm3": 5e+18, "conduction_bottom_at": "Γ", "distance_to_the_next_conduction_band_eV": 3.62, "hole_mass_mₑ": 9.1, "hole_masses_by_direction_mₑ": {"in the ab plane": 9.5, "along c": 8.4}, "hole_density_of_states_mass_mₑ": 12, "effective_density_of_valence_states_at_300_K_per_cm3": 1.1e+21, "valence_top_at": "Γ", "distance_to_the_next_valence_band_eV": 0.0}, "ground_state": {"method": "r²SCAN", "program": "dft", "energy_above_hull_meV_per_atom": 1, "magnetic_order": "none"}, "notes_on_the_results": {"notes": ["Two bands meet at the valence top, to within 5 meV."]}, "run_times": {"this_property": ["r²SCAN single point with band energies, 2 runs (15 atoms, 45 k-points): 9 s (bands at 42 k-points) and 27 s (bands at 32 k-points) on 4 vCPUs.", "r²SCAN single point with band energies, 4 runs (15 atoms, 45 k-points): from 8 s (bands at 103 k-points) to 35 s (bands at 320 k-points) on 16 vCPUs (Intel Xeon), summing to 85 s.", "BoltzTraP2, band interpolation and Boltzmann transport (15 atoms, 12 bands, 383 irreducible k-points): 18 s on 4 vCPUs (Intel Xeon).", "Together these used 26 vCPU-minutes."]}}